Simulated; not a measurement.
{"formula": "Mg5In2", "space_group": "Cmcm", "property": "plasma frequency and Fermi velocity", "method": {"name": "r²SCAN", "program": "The DFT code and BoltzTraP2 26.3.1", "known_error": "In our tests on 28 metals, its plasma frequencies missed the measured ones by 13% in the median and were mostly too high, most of all in the magnets Fe and FeSn, at 1.7 and 2.6 times the measured."}, "notes": ["BoltzTraP2 interpolated the bands from 2280 irreducible k-points. The sums over the Fermi surface are at 300 K, without spin–orbit coupling. The plasma frequency is Drude's, unscreened. All electrons are taken to have one mean free path λ, which isn't calculated. Correlations that make electrons heavier are left out."], "caution": "The crystal's structure or ground state is in some doubt; see the notes after the results.", "values": {"plasma_frequency_eV": 6.23, "rms_fermi_velocity_1e5_m_per_s": 9.7, "resistivity_times_mean_free_path_1e-16_ohm_m2": 13.7, "lowest_plasma_frequency_eV": 5.14, "highest_plasma_frequency_eV": 6.78, "resistivity_times_mean_free_path_along_best_axis_1e-16_ohm_m2": 11.8, "resistivity_times_mean_free_path_along_worst_axis_1e-16_ohm_m2": 20.1}, "structure": {"cell": {"a": 3.357, "b": 38.35, "c": 4.94}, "sites": [["Mg", "4c", 0, 0.0242, 0.25], ["Mg", "4c", 0, 0.2392, 0.25], ["Mg", "4c", 0, 0.4544, 0.25], ["Mg", "4c", 0, 0.6676, 0.25], ["Mg", "4c", 0, 0.882, 0.25], ["In", "4c", 0, 0.5911, 0.25], ["In", "4c", 0, 0.8058, 0.25]], "relaxed_in": "r²SCAN", "starting_structure": "a calculated one from the Alexandria database"}, "ground_state": {"method": "r²SCAN", "program": "dft", "energy_above_hull_meV_per_atom": 22, "magnetic_order": "none"}, "notes_on_the_results": {"notes": ["The plasma frequency is 6.78 eV along a, 6.65 along c and 5.14 along b, with a root mean square of 6.23. On their own k-mesh, these sums have 0.36 states per eV and atom at the Fermi level.", "The resistivity times λ is 11.8 × 10⁻¹⁶ Ω m² along c, 12.0 along a and 20.1 along b, with a harmonic mean of 13.7.", "The remaining notes are on the crystal's structure and ground state.", "The crystal's relaxation moved far from the starting structure.", "Another structure of this formula, one from the Materials Project in space group Ibam, lies 22 meV per atom below the crystal."]}, "run_times": {"this_property": ["r²SCAN single point with band energies, 10 runs (14 atoms, 150 k-points): from 7 s (bands at 96 k-points) to 2.8 min (bands at 1,140 k-points) on 16 vCPUs, summing to 6.3 min.", "BoltzTraP2, band interpolation and Boltzmann transport, 5 runs (14 atoms, 10 bands): from 14 s (96 irreducible k-points) to 48 s (2,280 irreducible k-points) on 4 vCPUs (AMD EPYC), summing to 2.1 min.", "Together these used 1.8 vCPU-hours."]}}